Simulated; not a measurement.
{"formula": "Ba2ZnF6", "space_group": "I4/mmm", "property": "electric field gradients and quadrupole couplings", "method": {"name": "r²SCAN", "program": "dft", "known_error": "In our tests on 74 crystals, 83 quadrupole couplings of various elements lay typically 10% from the measured ones, and within 25% four times in five, though small ones can be far off."}, "notes": ["The gradients are for atoms at rest. Vzz is the tensor's principal value of largest size. A coupling is the size of eQVzz/h, for the isotope's tabulated quadrupole moment Q (Stone, IAEA, INDC(NDS)-0833, 2021). A site's number counts its element's sites in the structure's order.", "The remaining notes are on the crystal's structure and ground state.", "The gap of a halide in r²SCAN is typically 25 to 35% too narrow, by our tests."], "values": {"sites": {"Ba": {"Vzz_1e21_V_per_m2": 1.16, "asymmetry": 0.0, "isotope": "137Ba", "quadrupole_coupling_size_MHz": 6.64, "highest_NQR_line_MHz": 3.32}, "Zn": {"Vzz_1e21_V_per_m2": -5.77, "asymmetry": 0.0, "Vzz_axis": "along c (towards a neighbouring F)", "isotope": "67Zn", "quadrupole_coupling_size_MHz": 17.0, "highest_NQR_line_MHz": 5.11}, "F1": {"Vzz_1e21_V_per_m2": 6.85, "asymmetry": 0.01}, "F2": {"Vzz_1e21_V_per_m2": 1.13, "asymmetry": 0.0}, "F3": {"Vzz_1e21_V_per_m2": 4.13, "asymmetry": 0.0}}}, "structure": {"cell": {"a": 4.123, "c": 15.961}, "sites": [["Ba", "4e", 0, 0, 0.3496], ["Zn", "2a", 0, 0, 0], ["F", "4c", 0, 0.5, 0], ["F", "4d", 0, 0.5, 0.25], ["F", "4e", 0, 0, 0.1212]], "relaxed_in": "r²SCAN", "starting_structure": "a calculated one from the Materials Project"}, "ground_state": {"method": "r²SCAN", "program": "dft", "energy_above_hull_meV_per_atom": 4, "magnetic_order": "none"}, "run_times": {"this_property": ["r²SCAN single point with electric field gradients (9 atoms, 400 k-points): 6 s on 4 vCPUs (AMD EPYC)."]}}